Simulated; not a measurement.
{"formula": "Ba3Sb4", "space_group": "Fdd2", "property": "surface energy and band edges", "of": {"face": "(1 0 1)", "terminations": ["Sb, with Sb at 0.21 Å and Ba at 0.57 Å beneath it as cut", "Sb, with Sb at 0.16 Å and 2 Ba at 0.49 Å beneath it as cut"]}, "method": {"name": "r²SCAN+rVV10 on a slab, with HSE06 for the band edges that are marked so", "program": "dft", "known_error": "In our tests on ten faces, ionisation energies were on average 0.4 eV off in HSE06 and 0.8 in r²SCAN, and up to 1.1 and 1.7 too low (MgO), and seven faces' affinities 0.3 and 0.4 eV off on average, and up to 0.9 and 1.2; the surface energy is untested."}, "notes": ["The band edges given are the crystal's own.", "The surface stress is rough: in our test on one face of a metal, it went from 0.8 to 1.9 N/m with the mesh and the thickness.", "The cut breaks 13.4 Ba–Sb (3.53 to 3.66 Å) and 1.1 Sb–Sb (2.84 Å) bonds per nm², for the two new faces together.", "The slab's two sides differ, so its energy and stress are their means, and any pair of numbers is in the order of the terminations.", "The slab is bare and stoichiometric. A learned potential (PET-OMat) chose its cut and starting positions, from which r²SCAN+rVV10 relaxed it, with its middle held. A reconstruction may have been missed.", "The values leave out spin–orbit coupling.", "The remaining notes are on the crystal's structure and ground state.", "Without spin–orbit coupling, a narrow gap in r²SCAN+rVV10 of a compound of Sb, Te, Hg or Tl can be too wide as well as too narrow."], "caution": "Some of these results are doubtful; see the notes after them.", "values": {"mean_surface_energy_J_per_m2": 0.58, "ionisation_energy_eV": [3.77, 3.74], "electron_affinity_eV": [3.2, 3.16], "ionisation_energy_hse06_eV": [3.88, 3.79], "electron_affinity_hse06_eV": [3.05, 2.97], "work_function_eV": [3.59, 3.56], "mean_tensile_surface_stress_averaged_over_directions_N_per_m": 0.3, "outer_atoms_move_out_from_slab_middle_A": [{"Sb": 0.09}, {"Sb": -0.11}]}, "structure": {"cell": {"a": 16.561, "b": 20.052, "c": 6.666}, "sites": [["Ba", "8a", 0, 0, 0], ["Ba", "16b", 0.0033, 0.1664, 0.47], ["Sb", "16b", 0.0837, 0.3311, 0.4737], ["Sb", "16b", 0.0881, 0.496, 0.0035]], "relaxed_in": "r²SCAN+rVV10", "starting_structure": "a calculated one, made by putting other elements into a structure from the Materials Project or the Crystallography Open Database and relaxing it with the learned potential PET-OMat", "slab": {"atoms": 84, "thickness_A": 18.6, "surface_cell": {"a": 8.93, "b": 20.05, "gamma": 90.0}}}, "ground_state": {"method": "r²SCAN+rVV10", "program": "dft", "energy_above_hull_meV_per_atom": 0, "magnetic_order": "none"}, "notes_on_the_results": {"notes": ["Relaxing forms new Sb–Sb bonds of 3.01 Å in place of severed ones.", "It moves Sb atoms by up to 1.1 Å, so the values are of a face that has rearranged, and may no longer end as it was cut.", "The slab has next to no gap, because its faces have states of their own or charge passes between them. Moments or a larger reconstruction could open a gap and lower the energy.", "HSE06 was run on a mesh that is coarse for a slab with no gap, so its band edges are less sure.", "Another cut of this face, which the learned potential puts about as low or lower, wasn't calculated to the end or failed a check."]}, "run_times": {"this_property": ["The learned potential PET-OMat, first guess at the structure, which DFT may not use (14 atoms): 9 s on 4 vCPUs (AMD EPYC).", "The learned potential PET-OMat, screening and relaxations of candidate slabs, 3 runs (at most 128 atoms): from 77 s (1 face) to 5.8 min (16 faces) on 16 vCPUs, summing to 8.5 min.", "r²SCAN+rVV10 relaxation in a fixed cell, 10 runs (cell with vacuum): from 51 s (28 atoms, 12 k-points, 7 steps) to 6.8 min (84 atoms, 10 k-points, 10 steps) on 16 vCPUs, summing to 34 min.", "r²SCAN+rVV10 single point, 21 runs: from 19 s (28 atoms, 6 k-points, cell with vacuum) to 7.6 min (84 atoms, 27 k-points, cell with vacuum) on 16 vCPUs, summing to 44 min.", "r²SCAN+rVV10 single point (14 atoms, 75 k-points): 30 s on 4 vCPUs (AMD EPYC).", "r²SCAN+rVV10 single point with band energies, 4 runs (cell with vacuum): from 1.8 min (42 atoms, 15 k-points, bands at 17 k-points) to 12 min (84 atoms, 27 k-points, bands at 11 k-points) on 16 vCPUs, summing to 30 min.", "r²SCAN+rVV10 single point with band energies (14 atoms, 45 k-points, bands at 1 k-point): 29 s on 4 vCPUs (AMD EPYC).", "HSE06 single point with band energies (14 atoms, 45 k-points, bands at 1 k-point): 22 s on 32 vCPUs (AMD EPYC).", "HSE06 single point with band energies (14 atoms, 45 k-points, bands at 1 k-point): 52 s on 32 vCPUs (AMD EPYC).", "HSE06 single point, 4 runs (cell with vacuum): from 91 s (28 atoms, 6 k-points) to 9.2 min (56 atoms, 4 k-points) on 16 vCPUs (AMD EPYC), summing to 18 min.", "Together these used 37 vCPU-hours.", "These runs were for 5 cuts of its faces together."]}}